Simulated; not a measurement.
{"formula": "LiCaRuF6", "space_group": "P-31c", "property": "relaxed structure and formation energy", "method": {"name": "r²SCAN", "program": "dft", "known_error": "On oxides and halides in our tests, it missed measured formation enthalpies by 0.07 eV per atom and volumes by 1% on average. Its competing phases and elements may have used any of our builds. Put on one zero, their energies agreed within 0.13 meV per atom in nine of ten, but about one magnetic run in fifty ended in another state."}, "notes": ["A learned potential took the relaxation's first steps, and DFT finished it. No distortion of lower symmetry was looked for, except any that an order of spins or orbitals brings, so the crystal may be unstable against one.", "The hull is built from a list of measured and predicted phases of these elements, in the same method. Most of those were relaxed by a learned potential and then loosely by DFT, which in a few left the potential's cell as it was.", "In our tests the cohesive energies of 22 transition metals missed by 0.4 eV per atom on average, and a compound carries its elements' errors in proportion.", "The formation energy is relative to bcc Li, fcc Ca, hcp Ru and F₂ molecules.", "Our list of phases has no other structure of this formula, so none was compared.", "The calculation leaves out spin–orbit coupling, which is strong on Ru, and can change or remove the moments, and with them the order and any gap.", "r²SCAN can choose the wrong magnetic order, or give one to a crystal that really has none."], "caution": "Some of these results are doubtful; see the notes after them.", "structure": {"cell": {"a": 5.193, "c": 9.809}, "sites": [["Li", "2c", "1/3", "2/3", 0.25], ["Ca", "2b", 0, 0, 0], ["Ru", "2d", "2/3", "1/3", 0.25], ["F", "12i", 0.0036, 0.3509, 0.6386]], "relaxed_in": "r²SCAN", "before_relaxation": {"source": "a calculated one from the Alexandria database", "space_group": "P-31c", "cell": {"a": 5.27, "c": 9.953}, "sites": [["Li", "2c", "1/3", "2/3", 0.25], ["Ca", "2b", 0, 0, 0], ["Ru", "2d", "2/3", "1/3", 0.25], ["F", "12i", 0.0063, 0.3527, 0.6377]]}}, "values": {"formation_energy_eV_per_atom": -2.945, "energy_above_hull_meV_per_atom": 36, "cohesive_energy_eV_per_atom": 4.64, "band_gap_eV": 0.89, "gap_is_direct": true, "least_direct_gap_eV": 0.89, "density_g_per_cm3": 3.8, "volume_Å3_per_atom": 12.73, "magnetic_order": "ferromagnetic", "kind_of_order_is_decided_in_this_method": false, "net_moment_μB_per_formula_unit": 1.0, "dimensions_of_bonding": 3, "is_polar": false, "nearest_neighbours_Å": {"Ru–F": 2.0, "Li–F": 2.03, "Ca–F": 2.27}, "neighbours": {"Li": "6 F at 2.03 Å [LiF₆ octahedron, angles 83 to 94°]", "Ca": "6 F at 2.27 Å [CaF₆ octahedron]", "Ru": "6 F at 2.00 Å [RuF₆ octahedron, angles 84 to 93°]", "F": "1 Ru at 2.00 Å, 1 Li at 2.03 Å and 1 Ca at 2.27 Å"}, "shortest_distances_of_other_pairs_Å": {"Li–Ru": 3.0, "Li–Ca": 3.87, "Ca–Ru": 3.87}, "lowest_mixture_of_other_formulas": [{"formula": "Li2RuF6", "space_group": "P4_2/mnm", "share_of_atoms": 0.5, "formation_energy_eV_per_atom": -2.573, "structure_is_from": "the Materials Project"}, {"formula": "Ca2RuF8", "space_group": "C2/m", "share_of_atoms": 0.306, "formation_energy_eV_per_atom": -3.232, "structure_is_by_analogy": true}, {"formula": "CaF2", "space_group": "Fm-3m", "share_of_atoms": 0.167, "formation_energy_eV_per_atom": -4.245, "structure_is_from": "the Materials Project"}, {"formula": "Ru", "share_of_atoms": 0.028}], "energy_above_that_mixture_meV_per_atom": 36}, "notes_on_the_results": {"notes": ["The lowest orders that were compared lie within 1 meV per magnetic atom of each other, so in this method the crystal would order only below about 10 K, if at all, unless other pairs of spins couple more strongly.", "Through its 6 F, Li shares edges with 3 Ru, and corners with 6 Ca. Through its 6 F, Ca shares corners with 6 Li and 6 Ru. Through its 6 F, Ru shares edges with 3 Li, and corners with 6 Ca.", "The magnetic order is undecided, since the lowest states are too close to rank with confidence.", "The band gap is direct, at Γ. Both edges of the gap belong to the minority spin.", "Without a U, the gap in r²SCAN of a compound with moments on an open d shell can be several times too narrow."]}, "run_times": {"relaxation_and_ground_state": ["The learned potential PET-MAD, first guess at the structure, which DFT may not use (18 atoms): 12 s on 4 vCPUs (AMD EPYC).", "r²SCAN single point, 7 runs (18 atoms): from 8 s (75 k-points, light settings) to 19 s (75 k-points, spin-polarised, light settings) on 4 vCPUs (Intel Xeon), summing to 96 s.", "r²SCAN single point, 7 runs (spin-polarised): from 5 s (36 atoms, 50 k-points, light settings) to 26 s (36 atoms, 54 k-points, light settings) on 16 vCPUs, summing to 1.8 min.", "r²SCAN relaxation (18 atoms, 108 k-points, spin-polarised, 6 steps): 15 s on 16 vCPUs (Intel Xeon).", "r²SCAN single point with band energies, 2 runs (18 atoms, 196 k-points, spin-polarised): 10 s (bands at 73 k-points) and 39 s (bands at 3 k-points) on 16 vCPUs.", "Together these used 52 vCPU-minutes."]}}